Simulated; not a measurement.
{"formula": "MgNi6Al8", "space_group": "R-3", "property": "plasma frequency and Fermi velocity", "method": {"name": "r²SCAN", "program": "The DFT code and BoltzTraP2 26.3.1", "known_error": "In our tests on 28 metals, its plasma frequencies missed the measured ones by 13% in the median and were mostly too high, most of all in the magnets Fe and FeSn, at 1.7 and 2.6 times the measured."}, "notes": ["BoltzTraP2 interpolated the bands from 13266 irreducible k-points. The sums over the Fermi surface are at 300 K, without spin–orbit coupling. The plasma frequency is Drude's, unscreened. All electrons are taken to have one mean free path λ, which isn't calculated. Correlations that make electrons heavier are left out."], "values": {"plasma_frequency_eV": 4.88, "rms_fermi_velocity_1e5_m_per_s": 6.66, "resistivity_times_mean_free_path_1e-16_ohm_m2": 14.6, "lowest_plasma_frequency_eV": 4.33, "highest_plasma_frequency_eV": 5.13, "resistivity_times_mean_free_path_along_best_axis_1e-16_ohm_m2": 13.4, "resistivity_times_mean_free_path_along_worst_axis_1e-16_ohm_m2": 17.9}, "structure": {"cell": {"a": 7.009, "c": 14.601}, "sites": [["Mg", "3a", 0, 0, 0], ["Ni", "18f", 0.0002, 0.3408, 0.9506], ["Al", "6c", 0, 0, 0.3338], ["Al", "18f", -0.0003, 0.3325, 0.7841]], "relaxed_in": "r²SCAN", "starting_structure": "a calculated one from the Alexandria database"}, "ground_state": {"method": "r²SCAN", "program": "dft", "energy_above_hull_meV_per_atom": 53, "magnetic_order": "none"}, "notes_on_the_results": {"notes": ["The plasma frequency is 5.13 eV in the ab plane and 4.33 along c, with a root mean square of 4.88. On their own k-mesh, these sums have 0.28 states per eV and atom at the Fermi level.", "The resistivity times λ is 13.4 × 10⁻¹⁶ Ω m² in the ab plane and 17.9 along c, with a harmonic mean of 14.6."]}, "run_times": {"this_property": ["r²SCAN single point with band energies, 28 runs (15 atoms, 7×7×7 k-mesh): from 13 s (bands at 86 k-points) to 37 s (bands at 1,020 k-points) on 16 vCPUs (AMD EPYC), summing to 12 min.", "BoltzTraP2, band interpolation and Boltzmann transport, 4 runs (15 atoms): from 8 s (5 bands, 86 irreducible k-points) to 20 s (6 bands, 1,551 irreducible k-points) on 4 vCPUs (AMD EPYC), summing to 47 s.", "BoltzTraP2, band interpolation and Boltzmann transport, 2 runs (15 atoms, 6 bands): 58 s (4,512 irreducible k-points) and 8.7 min (13,266 irreducible k-points) on 32 vCPUs.", "Together these used 8.5 vCPU-hours."]}}